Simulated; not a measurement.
{"formula": "CuVO4", "space_group": "Imma", "property": "electronic permittivity and Born charges", "method": {"name": "HSE06 perturbation theory, with the ions held, on the structure from r²SCAN+rVV10", "program": "dft", "known_error": "In our tests of HSE06 on 19 crystals without moments, the electronic permittivity was typically 2% from the measured one, and at worst 35% too low."}, "notes": ["The indices and the reflectance, at normal incidence, hold well below the gap and above the vibrations, and the polarisability is by Clausius and Mossotti's relation. A single permittivity is a mean over directions, and the single index and the reflectance follow from the mean electronic permittivity. The principal indices are listed lowest first, and the birefringence is their spread.", "Tensors have x along a and y in the plane of a and b, and a Born tensor is that of the atom at its site's listed position, with a row for each direction of the field. An element's sites are numbered in the structure's order.", "The structure's stability wasn't tested in HSE06."], "caution": "Some of these results are doubtful; see the notes after them.", "structure": {"cell": {"a": 5.588, "b": 6.104, "c": 7.448}, "sites": [["Cu", "4c", 0.25, 0.25, 0.25], ["V", "4e", 0, 0.25, 0.711], ["O", "8h", 0, 0.057, 0.2327], ["O", "8i", 0.2406, 0.25, 0.5796]], "relaxed_in": "r²SCAN+rVV10", "starting_structure": "a calculated one from the Alexandria database"}, "values": {"electronic_permittivity": 6.48, "refractive_index": 2.55, "principal_refractive_indices": [1.799, 2.688, 2.997], "birefringence": 1.198, "reflectance_below_the_gap": 0.19, "electronic_polarisability_Å3_per_formula_unit": 9.8, "electronic_permittivity_tensor": [[8.98, 0, 0], [0, 7.22, 0], [0, 0, 3.24]], "born_charges_e": [{"site": "Cu", "mean": 2.51, "tensor": [[4.14, 0, -0.48], [0, 1.52, 0], [-0.27, 0, 1.87]]}, {"site": "V", "mean": 5.67, "tensor": [[7.57, 0, 0], [0, 7.33, 0], [0, 0, 2.1]]}, {"site": "O1", "mean": -1.94, "tensor": [[-1.94, 0, 0], [0, -3.19, 0.64], [0, 0.28, -0.69]]}, {"site": "O2", "mean": -2.15, "tensor": [[-3.91, 0, 0.61], [0, -1.24, 0], [0.24, 0, -1.29]]}]}, "ground_state": {"method": "r²SCAN+rVV10", "program": "dft", "energy_above_hull_meV_per_atom": 83, "magnetic_order": "none"}, "notes_on_the_results": {"notes": ["Where the gap without exact exchange is narrow or closed, as it is here, HSE06's electronic permittivity can be far off.", "The remaining notes are on the crystal's structure and ground state.", "Learned potentials relaxed some other structures of this formula and put them higher, and DFT didn't calculate them, so one may still be lower.", "In r²SCAN+rVV10, a gap as narrow as this crystal's is often half the real one, or less."]}, "run_times": {"this_property": ["HSE06 single point (12 atoms, 4×4×4 k-mesh): 18 s on 16 vCPUs (AMD EPYC).", "HSE06 DFPT permittivity and Born charges with their ground state (12 atoms, 4×4×4 k-mesh, 4×4×4 k-mesh for the field's response in a reduced basis, 288-point k-mesh for the sum of the electric susceptibility, 3×3×3 k-mesh for the exact exchange in that response): 24 min on 16 vCPUs (AMD EPYC).", "Together these used 6.5 vCPU-hours."]}}